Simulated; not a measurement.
{"formula": "MgAuSb", "space_group": "F-43m", "property": "Bader charges", "method": {"name": "r²SCAN, with Bader's analysis of the density", "program": "our DFT code", "known_error": "In our tests on over 100 crystals, our DFT code's and VASP's mean charges of an element differed by 0.01 e in the median, and by about 0.3 e at most, in perchlorates, where our DFT code's match a calculation with all the electrons."}, "notes": ["A Bader charge is not an oxidation state: in a salt it's usually smaller, and in an alloy it also counts how the atoms share the space.", "Our own script averages the atoms' charges, and gives any maximum of the density on a bond between two like atoms of a non-metal or metalloid to those atoms.", "Electrons between the atoms, as in an electride, count as an atom's unless the density has a maximum there.", "The values leave out spin–orbit coupling."], "values": {"mean_charges_e": {"Mg": 1.64, "Au": -1.43, "Sb": -0.21}, "mean_basin_volumes_Å3": {"Mg": 6.6, "Au": 30.5, "Sb": 30.9}}, "structure": {"cell": {"a": 6.478}, "sites": [["Mg", "4a", 0, 0, 0], ["Au", "4c", 0.25, 0.25, 0.25], ["Sb", "4b", 0.5, 0.5, 0.5]], "relaxed_in": "r²SCAN", "starting_structure": "a calculated one, made by putting other elements into a structure from the Materials Project or the Crystallography Open Database and relaxing it with the learned potential PET-OMat"}, "ground_state": {"method": "r²SCAN", "program": "our DFT code", "energy_above_hull_meV_per_atom": 0, "magnetic_order": "none"}, "run_times": {"this_property": ["Our DFT code, r²SCAN single point with Bader charges (3 atoms, 15×15×15 k-mesh): 9 s on 4 vCPUs (AMD EPYC)."]}}